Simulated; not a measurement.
{"formula": "RbTlWBr6", "space_group": "P-31c", "property": "relaxed structure and formation energy", "method": {"name": "r²SCAN+U+rVV10 (U = 3 eV on W)", "program": "dft", "known_error": "On oxides and halides with a U in our tests, it missed measured formation enthalpies by 0.03 eV per atom and volumes by 2% on average. Its competing phases and elements may have used any of our builds. Put on one zero, their energies agreed within 0.13 meV per atom in nine of ten, but about one magnetic run in fifty ended in another state."}, "notes": ["The values with spin–orbit coupling rest on a further run, with no atom moved and the spins started along c. All the others leave it out.", "The hull is built from a list of measured and predicted phases of these elements, in the same method. Most of those were relaxed by a learned potential and then loosely by DFT, which in a few left the potential's cell as it was.", "The energies of the metals with a U, and of O₂, F₂ and Cl₂, each have a shift that is fitted to measured formation enthalpies.", "The formation energy is relative to bcc Rb, hcp Tl, W's fitted energy and solid Br₂.", "Our list of phases has no other structure of this formula, so none was compared.", "The formation energy isn't corrected for spin–orbit coupling.", "The magnetic orders were compared without spin–orbit coupling, which is strong on W, and can change which is lowest.", "r²SCAN+U+rVV10 can choose the wrong magnetic order, or give one to a crystal that really has none."], "caution": "Some of these results are doubtful; see the notes after them.", "values": {"formation_energy_eV_per_atom": -0.949, "energy_above_hull_meV_per_atom": 97, "band_gap_eV": 1.14, "gap_is_direct": true, "least_direct_gap_eV": 1.14, "density_g_per_cm3": 4.78, "volume_Å3_per_atom": 36.75, "magnetic_order": "ferromagnetic", "kind_of_order_is_decided_in_this_method": true, "net_moment_μB_per_formula_unit": 2.0, "band_gap_with_spin_orbit_eV": 1.06, "dimensions_of_bonding": 3, "is_polar": false, "nearest_neighbours_Å": {"W–Br": 2.56, "Tl–Br": 3.29, "Rb–Br": 3.37}, "neighbours": {"Rb": "6 Br at 3.37 Å [RbBr₆ octahedron, angles 80 to 100°]", "Tl": "6 Br at 3.29 Å", "W": "6 Br at 2.56 Å [WBr₆ octahedron]", "Br": "1 W at 2.56 Å, 1 Tl at 3.29 Å and 1 Rb at 3.37 Å"}, "lowest_mixture_of_other_formulas": [{"formula": "Rb2WBr6", "space_group": "Fm-3m", "share_of_atoms": 0.5, "formation_energy_eV_per_atom": -1.292, "structure_is_from": "the Materials Project"}, {"formula": "Tl2WBr6", "space_group": "I4/m", "share_of_atoms": 0.5, "formation_energy_eV_per_atom": -0.8, "structure_is_from": "our own calculations"}], "energy_above_that_mixture_meV_per_atom": 97}, "structure": {"cell": {"a": 7.915, "c": 12.195}, "sites": [["Rb", "2b", 0, 0, 0], ["Tl", "2c", "1/3", "2/3", 0.25], ["W", "2d", "2/3", "1/3", 0.25], ["Br", "12i", 0.068, 0.4059, 0.6284]], "relaxed_in": "r²SCAN+U+rVV10 (U = 3 eV on W)", "before_relaxation": {"source": "a calculated one from the Alexandria database", "space_group": "P-31c", "cell": {"a": 7.909, "c": 13.36}, "sites": [["Rb", "2b", 0, 0, 0], ["Tl", "2c", "1/3", "2/3", 0.25], ["W", "2d", "2/3", "1/3", 0.25], ["Br", "12i", 0.0674, 0.405, 0.6393]]}}, "notes_on_the_results": {"notes": ["DFT reaches this structure both by itself and after a learned potential has taken the relaxation's first steps. No distortion of lower symmetry was looked for, except any that an order of spins or orbitals brings, so the crystal may be unstable against one.", "Through its 6 Br, Tl shares edges with 3 W. Through its 6 Br, W shares edges with 3 Tl. That count leaves out Rb.", "Occupations of the d shells' natural orbitals, out of 1 for each spin, with U = 3 eV on W: W, majority 0.99 × 2, 0.42 × 2, 0.29 and minority 0.37 × 2, 0.18, 0.14 × 2.", "The electrons with a U may settle in several states, and this is the lowest that a search found in this cell.", "The band gap is direct, at a point near k = (0.36, 0.28, 0.21). Both edges of the gap belong to the majority spin. Here k is in the reciprocal axes of the conventional cell.", "The gap in r²SCAN+U+rVV10 may be too narrow, but a U on Mo or W can also open a gap in a crystal that is really a metal."]}, "run_times": {"relaxation_and_ground_state": ["The learned potential PET-MAD, first guess at the structure, which DFT may not use (18 atoms): 13 s on 4 vCPUs (AMD EPYC).", "r²SCAN+U+rVV10 single point, 8 runs (18 atoms, spin-polarised): from 15 s (12 k-points, light settings) to 44 s (18 k-points) on 4 vCPUs (Intel Xeon), summing to 4.5 min.", "r²SCAN+U+rVV10 single point, 10 runs (spin-polarised, light settings): from 8 s (18 atoms, 48 k-points) to 47 s (36 atoms, 24 k-points) on 16 vCPUs, summing to 3.6 min.", "r²SCAN+U+rVV10 search for the lowest filling of the orbitals, 3 runs (18 atoms, 2×2×2 k-mesh, spin-polarised, light settings): 63 s to 3.0 min each on 4 vCPUs (Intel Xeon), summing to 7.0 min.", "r²SCAN+U+rVV10 relaxation, 6 runs (spin-polarised): from 9 s (18 atoms, 12 k-points, 2 steps) to 63 s (36 atoms, 54 k-points, 2 steps) on 16 vCPUs (Intel Xeon), summing to 3.2 min.", "r²SCAN+U+rVV10 single point (18 atoms, 12 k-points, light settings): 47 s on 4 vCPUs (Intel Xeon).", "r²SCAN+U+rVV10 single point with band energies, 4 runs (18 atoms, spin-polarised): from 27 s (108 k-points, bands at 35 k-points) to 61 s (108 k-points, bands at 9 k-points) on 16 vCPUs (Intel Xeon), summing to 2.4 min.", "r²SCAN+U+rVV10+SOC single point with band energies (18 atoms, 12 k-points, bands at 19 k-points): 52 s on 16 vCPUs (Intel Xeon).", "Together these used 3.5 vCPU-hours."]}}